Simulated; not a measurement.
{"title": "Diffusion of Be through hexagonal NbN, by N vacancies", "series": ["Be in conducting nitrides, on a non-metal's site", "Guests in hexagonal NbN, on the N site"], "method": "Plane-wave PAW DFT in our DFT code, in a neutral periodic cell of the ideal crystal, of fixed size, at 0 K, with no zero-point energy or spin–orbit coupling. The learned potential PET-OMat-S 1.0 proposed starting structures, and gives none of the values. r²SCAN relaxed them with quicker settings: a 2×2×2 k-mesh, a smearing of 0.2 eV, coarser grids, larger cores for a host's late metals, and plane waves that fade out around 390 eV. r²SCAN's energies are single points at those structures, on a 6×6×6 mesh (interpolated from a coarser one) with that cutoff at 510 eV and a search for lower electronic and magnetic states, and are extrapolated from a smearing of 0.1 eV to none. PBEsol, RPBE and optB86b-vdW gave single points on the coarse mesh, with spin only where r²SCAN has moments and with those structures stretched to each one's own lattice, and take r²SCAN's correction for the mesh.", "search": "The potential found 11 forms and tried 65 paths between them. r²SCAN then made 13 relaxations, screened the saddles that could matter by single points, and made 7 climbing-image elastic bands, from bent starts. No saddle's vibrations were calculated. The search allows one vacancy, within 5.2 Å of the guest, and at most one host atom on a wrong site, so it leaves out clusters of vacancies. This is diffusion through the perfect lattice, while in a real film grain boundaries are often much faster.", "definitions": "The migration barrier is the highest saddle of the lowest path found on which the guest can travel without end, over the defect's lowest form. The pair has to travel as a whole, so the vacancy must also get round the guest, or leave it and come back. A binding energy is positive where the two attract. The activation energies are the highest saddle over the lone guest on its site, with and without the cost of making the vacancy, and hold at low temperature while few guests are paired. But where a vacancy costs less than the binding energy, most guests on these sites are paired in equilibrium, so the one with equilibrium vacancies counts from the pair, and equals the migration barrier. Clusters aren't allowed for. A guest that prefers another sort of site has to pay that difference too. A removed host atom goes to a reservoir at either of two limits. Each is where the host meets that pure element (body-centred cubic Nb; N₂ gas) or, if that comes first, where the other element's vacancies cost nothing. Each method has its own limits, which are named as in r²SCAN. These are outer bounds, which ignore antisites, the host's other compounds and any that the guest would form. A relaxation volume is by how much the defect would swell the crystal at a fixed shape (which the bulk modulus also assumes), and directions are on the conventional cell's three axes.", "known_errors": "Against measurements, the main method's activation energies with equilibrium vacancies, taken at a pure element's chemical potential or midway between the two and not at these records' narrower limits, were 51% off on average (2.25 eV, and at worst 101% too high, for Mo in MoSi₂) for 10 cases in TiC, ZrC, NbC, NiAl, MoSi₂, TiSi₂, CoSi₂ and TiN, and 9 were too high. That misses our mark for the values. The other functionals erred alike. The cell's size and the search's limits explain a part. The rest, which wasn't tested, is probably that real samples are off stoichiometry, and diffuse by clusters of defects or along boundaries. So diffusion in a real film may be many decades faster. The barrier wasn't checked apart from the other terms. In tests, a final mesh 1.6 times as dense moved 9 barriers by 0.01 eV on average (0.4% of their size, and 0.03 eV at most), and 21 vacancies' formation energies by 0.03 eV on average (1.4% of their size, and 0.13 eV at most). Cells of twice the size moved 14 barriers by 0.09 eV on average (3.0% of their size, and 0.39 eV at most), and 12 vacancies' formation energies by 0.07 eV on average (2.3% of their size, and 0.29 eV at most). VASP in our DFT code's place moved 7 barriers by 0.01 eV on average (0.3% of their size, and 0.02 eV at most), and 4 vacancies' formation energies by 0.01 eV on average (0.3% of their size, and 0.02 eV at most). The search can miss a lower path or form. Of 53 routes that a test searched again, twice as hard and with other potentials, 4 ended with a saddle or a resting form over 0.1 eV lower, and 2 with one that much higher, by up to 23% of the barrier. Binding energies are less sure in proportion. The denser mesh moved 7 of them by 0.03 eV on average (9% of their size, and 0.06 eV at most), and the larger cells moved 10 by 0.04 eV (10%, and 0.14 eV at most).", "host": {"name": "hexagonal NbN", "structure": "WC type", "space_group": "P-6m2 (187)", "r²SCAN lattice constants, Å": [2.953, 2.953, 2.876], "r²SCAN bulk modulus, GPa": 332, "supercell": "128 sites, at least 11.5 Å from their images", "formation energy, eV per atom": {"r²SCAN": -1.33, "PBEsol": -1.33, "RPBE": -0.95, "optB86b-vdW": -1.34}, "r²SCAN mean Bader charges, e": {"Nb": 1.59, "N": -1.59}, "r²SCAN chemical potentials, in eV from the pure elements'": {"Nb-rich": {"Nb": 0.0, "N": -2.66}, "N-rich": {"Nb": -2.66, "N": 0.0}}}, "values": {"migration barrier, eV": {"r²SCAN": 3.31, "PBEsol": 3.04, "RPBE": 2.91, "optB86b-vdW": 3.05}, "vacancy's formation energy, eV": {"against pure N": {"r²SCAN": 4.62, "PBEsol": 4.64, "RPBE": 3.73, "optB86b-vdW": 4.63}, "Nb-rich": {"r²SCAN": 1.96, "PBEsol": 1.97, "RPBE": 1.82, "optB86b-vdW": 1.96}, "N-rich": {"r²SCAN": 4.62, "PBEsol": 4.64, "RPBE": 3.73, "optB86b-vdW": 4.63}}, "activation energy with equilibrium vacancies, eV": {"Nb-rich": {"r²SCAN": 4.81, "PBEsol": 4.59, "RPBE": 4.31, "optB86b-vdW": 4.59}, "N-rich": {"r²SCAN": 7.47, "PBEsol": 7.25, "RPBE": 6.22, "optB86b-vdW": 7.26}}, "binding energy of the lowest pair, eV": {"r²SCAN": 0.46, "PBEsol": 0.42, "RPBE": 0.42, "optB86b-vdW": 0.42}, "activation energy at a fixed concentration of vacancies, eV": {"r²SCAN": 2.85, "PBEsol": 2.61, "RPBE": 2.49, "optB86b-vdW": 2.63}, "r²SCAN binding energy of a pair 5.11 Å apart, partly with the quicker settings, eV": 0.13, "the path's highest hop that moves the guest": {"in which": "the guest moves 1.63 Å", "its top over the lowest pair, eV": {"r²SCAN": 0.61, "PBEsol": 0.68, "RPBE": 0.6, "optB86b-vdW": 0.66}}, "directions": "That barrier is for travel within the (0 0 1) plane or any equivalent. A vacancy that goes further than 5.2 Å from the guest wasn't tried, and might open more directions at that barrier.", "migration barrier in all three dimensions (an upper bound), eV": {"r²SCAN": 5.73, "PBEsol": 5.72, "RPBE": 5.18, "optB86b-vdW": 5.63}, "agreement": "r²SCAN, PBEsol, RPBE and optB86b-vdW put the migration barrier from 2.91 to 3.31 eV, a spread of 12% of r²SCAN's value."}, "rates": {"about": "Each is log₁₀ of a rate in s⁻¹, as ν exp(−E/kT) with that functional's energy. ν is 11 THz, the frequency in a sine-shaped well of the limiting hop's r²SCAN height, length and mass. That leaves out the entropy and the number of equivalent hops, which can add two or more decades, and an error of 0.1 eV is 0.75 decades at 400 °C.", "one pair's passages over the highest saddle": {"100 °C": {"r²SCAN": -31.7, "PBEsol": -28.0, "RPBE": -26.2, "optB86b-vdW": -28.1}, "400 °C": {"r²SCAN": -11.7, "PBEsol": -9.7, "RPBE": -8.7, "optB86b-vdW": -9.8}, "800 °C": {"r²SCAN": -2.5, "PBEsol": -1.2, "RPBE": -0.6, "optB86b-vdW": -1.3}}}, "the lowest form, in r²SCAN": {"form": "The guest is on a site of N, 0.08 Å from its centre. Empty site: N (2.9 Å from the guest).", "guest's nearest atoms' distances, Å": {"Nb": [2.25, 2.25, 2.28, 2.28, 2.31, 2.31], "N": [2.9, 2.9]}, "guest's moment, μB": 0.0, "relaxation volume, Å³": 4.7, "atoms around the guest (x y z from it, Å)": "Nb 1.45 0.90 1.48; Nb 1.45 0.90 -1.48; Nb -0.07 -1.75 -1.45; Nb -0.07 -1.75 1.45; Nb -1.58 0.86 1.45; Nb -1.58 0.87 -1.45; N -0.07 0.00 -2.90; N -0.07 0.00 2.90; N 1.43 2.57 0.00; N 1.41 -2.60 0.00; N -1.56 2.57 0.00; N -1.56 -2.58 0.00; N -3.05 0.01 0.00"}, "the highest saddle, in r²SCAN": {"on a hop in which": "an atom of N moves 2.95 Å", "that atom's nearest atoms' distances, Å": {"Nb": [2.03, 2.03, 2.34, 2.34, 2.34, 2.34], "N": [2.25]}, "guest's nearest atoms' distances, Å": {"Nb": [2.21, 2.21, 2.33, 2.33, 2.33, 2.33]}, "guest's Bader charge, e": 0.75, "guest's Bader volume, Å³": 4.6, "guest's moment, μB": 0.0, "relaxation volume, Å³": 7.3, "atoms around the guest (x y z from it, Å)": "Nb 1.40 0.80 -1.51; Nb 1.40 0.81 1.51; Nb -1.62 0.80 1.46; Nb -1.62 0.80 -1.46; Nb -0.11 -1.81 1.46; Nb -0.11 -1.81 -1.47; N -0.13 -0.08 2.93; N -0.13 -0.08 -2.93; N -1.61 2.51 0.00; N 2.58 1.49 0.00; N 1.37 -2.65 0.00; N -3.08 -0.05 0.00; N -1.59 -2.65 0.00"}, "path": {"about": "Energies here are r²SCAN's with the quicker settings, over form A, which is the lowest with the final ones. These hops can be repeated without end, and each round advances the guest by 2.56 Å along [1 2 0] on average.", "forms": {"A": {"energy, eV": 0.0, "form": "The guest is on a site of N, 0.08 Å from its centre. Empty site: N (2.9 Å from the guest)."}, "B": {"energy, eV": 1.25, "form": "The guest is on a site of N, 0.05 Å from its centre. Empty or shared sites: N (2.9 Å from the guest), N (2.9 Å from the guest). An atom of N lies off the sites, 1.62 Å from the guest."}, "C": {"energy, eV": 0.15, "form": "The guest lies off the sites, 1.69 Å from the nearest. Empty sites: N (1.7 Å from the guest), N (1.7 Å from the guest)."}}, "hops": [{"from": "A", "to": "B", "in which": "an atom of N moves 1.76 Å", "top, eV": 2.28}, {"from": "B", "to": "A", "in which": "an atom of N moves 1.76 Å", "top, eV": 2.28}, {"from": "A", "to": "C", "in which": "the guest moves 1.63 Å", "top, eV": 0.62}, {"from": "C", "to": "A", "in which": "the guest moves 1.63 Å", "top, eV": 0.62}, {"from": "A", "to": "A", "in which": "an atom of N moves 2.95 Å", "top, eV": 3.33}]}, "run_times": ["r²SCAN relaxation of the perfect supercell, in our DFT code (128 atoms): 78 s on 16 vCPUs (AMD EPYC).", "r²SCAN single points at the full cutoff, on the fine mesh with a search for lower electronic states, and on the coarse mesh, in our DFT code, 2 runs (127 to 128 atoms): 504 to 542 s each on 16 vCPUs (AMD EPYC).", "single points in PBEsol, RPBE, optB86b-vdW, in our DFT code, 2 runs (127 to 128 atoms): 111 to 119 s each on 8 vCPUs (AMD EPYC).", "relaxations of a reference crystal or molecule in each functional, in our DFT code, 8 runs (1 to 2 atoms): 6 to 19 s each on 8 vCPUs (AMD EPYC).", "a search for forms and paths with the learned potential PET-OMat-S 1.0, which only proposes structures (127 atoms): 589 s on 8 vCPUs (AMD EPYC).", "a stretch of the search for the lowest path, which is many r²SCAN relaxations and elastic bands, in our DFT code (127 atoms): 152 s on one H100.", "r²SCAN single points at the full cutoff, on the fine mesh with a search for lower electronic states, and on the coarse mesh, in our DFT code, 6 runs (127 to 128 atoms): 34 to 73 s each on one H100.", "single points in PBEsol, RPBE, optB86b-vdW, in our DFT code, 2 runs (127 to 128 atoms): 10 to 38 s each on one H100.", "a search for single sites' forms with the learned potential PET-OMat-S 1.0, which only proposes structures, 2 runs (127 to 128 atoms): 54 to 200 s each on 4 vCPUs (AMD EPYC, Intel Xeon).", "r²SCAN relaxations of one site, in our DFT code, 2 runs (127 to 128 atoms): 66 to 92 s each on 8 vCPUs (AMD EPYC, AMD EPYC 9755)."]}